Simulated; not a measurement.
{"fragment": "Al(CH3)2", "formula": "AlC2H6", "covered_by": "Cl*, 7 in the cell, or 7.5 a nm²", "face": "NiAl(110)", "about": "Part of a network of reactions for the thermal atomic layer deposition of NiAl on itself. The slab was cut from the crystal at rev-vdW-DF2's lattice (a = 2.881 Å), and is 6.2 Å thick, with its lowest 50% of atoms held and Al and Ni outermost. In rev-vdW-DF2 it had the lowest surface energy of 8 endings of 5 low-index faces that aren't polar, each in its smallest cell, at chemical potentials midway between those of the film's equilibria with its two neighbouring solids. In rev-vdW-DF2's tests of this slab with Cl, CO and an adatom, a finer k-mesh than the energies' moved an energy of adsorption by up to 0.02 eV (1.2%), a wider cell (where the site was the same) by 0.01 eV (1.1%), and more held layers by 0.04 eV (2.9%), where the percentages are of those energies' mean size.", "method": "Plane-wave PAW DFT in our DFT code. rev-vdW-DF2 made the structures and vibrations, from starts that learned potentials proposed, and r²SCAN+rVV10, optB88-vdW and RPBE are single points on those structures. optB88-vdW is close kin to rev-vdW-DF2, so their agreement shows little. RPBE has no dispersion, so it binds large fragments too weakly, to the slab and to each other. A star marks what is adsorbed. Energies are electronic, with no zero-point energy unless they say so. PET-MAD ran with D3 dispersion. The slab is Al32Ni32, with its lowest 32 atoms held, in a cell of 0.94 nm² by 25 Å, with a dipole correction. Its k-mesh is 2×2 shifted for structures and 3×3 for energies, which are extrapolated from a Gaussian smearing of 0.2 eV. Each energy had a search for lower electronic states. rev-vdW-DF2's also tested for a magnet, and the other methods have spin only where it found one. In a bond or a structure the slab's atoms are marked (s) and the layer's (l), and z is from the slab's highest atom under the layer alone. Atoms count as bonded within 1.22 times the sum of their covalent radii plus 0.1 Å, and hollows of different stacking aren't told apart. Wavenumbers are with the slab held still, so by the reduced mass the stretch of a bond to one of its atoms is too low, by up to about half where that atom is much the lighter. The layer is held still too, so the stretch of a heavy atom's bond to one of its light atoms can be several times too low. The layer's copies are spectators, and whatever the equation names is added to them. Every structure has that same count, which stay whole on the slab but are arranged anew, and its energy is taken against the layer alone, as its own search arranged it, which needn't be the lowest way. What is added can squeeze the spectators into the rest of a small cell, which can cost more than on a wide face at this coverage. Only a metal atom that is added, bare or in a complex, may bond to spectators, and not if one of its ligands is their like. Any other bond to one counts as another species, and so as another step. Whether such a layer would form, or last at a process's temperature, isn't tested here.", "the_layer_alone_in_rev-vdW-DF2": {"copies_by_their_bonds": {"Cl to 2 Al and 1 Ni": 7}}, "known_errors": ["Against 9 binding energies of H, O and small molecules on Ru, Rh and Ir, derived from measurements, the mean absolute error was 0.33 eV (29% of the mean size) in rev-vdW-DF2, 0.49 (43%) in r²SCAN+rVV10, 0.33 (29%) in optB88-vdW and 0.29 (25%) in RPBE. In rev-vdW-DF2, all of them were too strong. RPBE's error is mostly that of NH₃ and two alkanes, which it binds too weakly or not at all. In rev-vdW-DF2, 7 differences between them of over 0.2 eV (0.61 on average) were 25% off, and 100% had the right sign. So rev-vdW-DF2 missed our pass mark (0.2 eV and 25%, with differences under 50% off and 85% right in sign). Trends between faces are barely tested. No measured case had a halogen, a precursor or a large ligand, or was on Mo or a compound.", "In all 26 whole reactions that were checked against tabulated enthalpies (of metal halides, carbonyls and RuO₄), all four methods put the way from the gaseous precursor to the film too far uphill, by a mean 1.6 to 1.9 eV a molecule (47% to 57% of the mean size). Their spread doesn't show this error, and how it's shared among the steps is unknown.", "That check is of clean faces. Among spectators only two values were checked, water's binding among O on Ru and CO's barrier to burning among O on Rh (with 0.44 of a layer, against the measured 0.5), and the mean absolute error was 0.18 eV (20% of the mean size) in rev-vdW-DF2, 0.33 (37%) in r²SCAN+rVV10, 0.18 (21%) in optB88-vdW and 0.27 (30%) in RPBE. These are too few for a pass.", "A lower arrangement may exist. A fragment that is no step's reactant has seldom had such a start.", "Of 161 random states and tops on covered faces, a search twice as long from another seed found one lower by over 0.1 eV for 29 (18%), by 1.12 eV at most, and only a higher one for 25. It found one for 1 of the 2 that had none.", "In 14 random cases with no spin in the narrower cells, VASP's r²SCAN+rVV10 gave the saddles' heights over their two ends within 0.008 eV of this program's on average (1.0% of their mean size), and 0.04 eV at worst."], "search": "The learned potential PET-MAD relaxed 72 starts, and then 32 changes to the lowest. Some were set aside, as a spectator rose out of contact with the slab (2 starts). Another learned potential relaxed the lowest again. DFT relaxed 5 of the proposed structures.", "reaction": "Al(solid) + 2 CH4(g) → Al(CH3)2* + H2(g)", "its_energy_eV": {"covered": {"rev-vdW-DF2": 0.25, "r²SCAN+rVV10": 0.19, "optB88-vdW": 0.05, "RPBE": 1.37, "range": "1.32 eV, 284% of their mean size (0.20 eV without RPBE)", "signs": "agree"}, "clean": {"rev-vdW-DF2": 0.21, "r²SCAN+rVV10": 0.18, "optB88-vdW": 0.07, "RPBE": 0.82}}, "rise_from_the_clean_face_eV": {"rev-vdW-DF2": 0.04, "r²SCAN+rVV10": 0.01, "optB88-vdW": -0.02, "RPBE": 0.55, "range": "0.57 eV, 368% of their mean size (0.06 eV without RPBE)", "signs": "too near zero to tell"}, "in_rev-vdW-DF2": {"bonded": "Al to 2 Al and 1 Ni; C to 1 Al; Al to a spectator's Cl", "bonded_on_the_clean_face": "Al to 2 Al and 2 Ni", "bonds_to_the_slab_Å": {"Al1–Ni(s)": [2.39], "Al1–Al(s)": [2.72, 3.02], "C2–Al(s)": [2.25]}, "own_bonds_Å": {"Al1–C2": 2.12, "C2–H3": 1.11, "C2–H4": 1.1, "C2–H5": 1.1, "Al1–C6": 1.96, "C6–H7": 1.1, "C6–H8": 1.1, "C6–H9": 1.1}, "bader_charge_e": 0.68, "bader_charges_e": {"Al1": 2.14, "C2": -0.9, "H3": 0.04, "H4": 0.04, "H5": 0.05, "C6": -0.71, "H7": 0.01, "H8": 0.0, "H9": 0.01}, "work_function_eV": {"the_layer_alone": 5.04, "with_it": 4.95}, "wavenumbers_cm-1": "99 116 151 159 171 189 221 235 283 422 496 628 645 660 678 1173 1192 1369 1377 1395 1403 2914 2933 2961 3010 3019 3025", "to_the_nearest_spectators_Å": ["Al1–Cl(l) 2.35", "H5–Cl(l) 2.63", "H5–Cl(l) 2.87"], "structure_Å": "Al1 0.00 0.00 2.07; C2 0.44 -2.04 2.44; H3 1.05 -1.66 3.28; H4 -0.51 -2.42 2.83; H5 1.03 -2.93 2.14; C6 -1.05 0.56 3.62; H7 -1.30 1.63 3.58; H8 -0.47 0.38 4.53; H9 -1.99 0.00 3.70; Al(s) 2.21 0.51 0.07; Al(s) 0.53 -1.89 0.19; Ni(s) -0.27 0.44 -0.26; Cl(l) 2.19 0.78 2.44; Cl(l) 1.60 -5.47 1.76; Cl(l) 3.79 -2.18 1.81"}, "run_times": ["a search for a fragment's layers with the learned potential PET-MAD (80 atoms): 1,263 s on 16 vCPUs (AMD EPYC).", "anneals by molecular dynamics, and relaxations with a learned potential, and not DFT (71 atoms): 109 s on one shared H100.", "relaxations with a learned potential, and not DFT, 2 runs (71 to 80 atoms): 2 s each on one shared H100.", "rev-vdW-DF2 relaxation of a slab in our DFT code, 10 runs (71 to 80 atoms): 41 to 244 s each on 16 vCPUs (AMD EPYC, Intel Xeon).", "rev-vdW-DF2 single point on a slab in our DFT code, with a search for lower electronic states, 4 runs (71 to 80 atoms): 23 to 385 s each on 16 vCPUs (AMD EPYC).", "a search for a fragment's poses with the learned potential PET-MAD (73 atoms): 445 s on 16 vCPUs (AMD EPYC).", "a search for a fragment's poses among spectators with the learned potential PET-MAD (80 atoms): 270 s on 16 vCPUs (Intel Xeon).", "r²SCAN+rVV10 single point on a slab in our DFT code, with a search for lower electronic states, 2 runs (71 to 80 atoms): 163 to 231 s each on 16 vCPUs (AMD EPYC, Intel Xeon).", "optB88-vdW single point on a slab in our DFT code, with a search for lower electronic states, 2 runs (71 to 80 atoms): 40 to 79 s each on 16 vCPUs (AMD EPYC, Intel Xeon).", "RPBE single point on a slab in our DFT code, with a search for lower electronic states, 2 runs (71 to 80 atoms): 24 to 52 s each on 16 vCPUs (AMD EPYC).", "rev-vdW-DF2 force constants of an adsorbate by finite differences in our DFT code, 2 runs (80 atoms): 285 to 1,547 s each on 16 vCPUs (AMD EPYC, Intel Xeon)."]}